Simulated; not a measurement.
{"formula": "FeO2H", "space_group": "Cmcm", "property": "band gap", "method": {"name": "HSE06, without phonons or spin–orbit coupling", "program": "dft", "known_error": "In our tests on 44 magnetic insulators of 3d metals, HSE06 missed the measured gap, mostly an edge of absorption, by 0.7 eV on average, and was usually too wide."}, "notes": ["Whether the gap is direct is judged in the zone of the magnetic cell, which is twice as large as the crystal's primitive cell and folds its bands.", "Excitations within a partly filled d shell can absorb light far below this gap.", "The remaining notes are on the crystal's structure and ground state.", "A real form can lie above another if it is made at high pressure or temperature. DFT can also misrank two forms, as r²SCAN puts rutile above anatase, and hcp Co above bcc.", "r²SCAN+U can choose the wrong magnetic order, or give one to a crystal that really has none."], "structure": {"cell": {"a": 3.066, "b": 11.876, "c": 3.866}, "sites": [["Fe", "4c", 0, 0.3275, 0.25], ["O", "4c", 0, 0.7073, 0.25], ["O", "4c", 0, 0.9389, 0.25], ["H", "4a", 0, 0, 0]], "relaxed_in": "r²SCAN+U (U = 2.5 eV on Fe)", "starting_structure": "a calculated one from the Materials Project"}, "values": {"band_gap_eV": 3.22, "gap_type": "indirect", "least_direct_gap_eV": 3.25, "sizes_of_the_largest_moments_within_atomic_spheres_μB": {"Fe": 4.01, "O": 0.17}}, "measured": ["Measured on FeHO2 (Pnma): ordered moment 3.64 μB (for Fe, 64.8 K, neutron powder diffraction).", "Measured on FeHO2 (Pnma): ordered moment 3.64 μB (for Fe, at 65 K, by neutron diffraction, on a powder).", "Measured on FeO(OH) (α (goethite), Pnma): ordered moment 4 μB (for Fe)."], "ground_state": {"method": "r²SCAN+U", "program": "dft", "energy_above_hull_meV_per_atom": 60, "band_gap_eV": 2.28, "magnetic_order": "antiferromagnetic"}, "notes_on_the_results": {"notes": ["The remaining notes are on the crystal's structure and ground state.", "The crystal lies 60 meV per atom above another structure of this formula, a measured one (COD 2211652) in space group Pnma."]}, "run_times": {"this_property": ["HSE06 single point with band energies (16 atoms, 60 k-points, bands at 5 k-points, spin-polarised): 30 s on 16 vCPUs (AMD EPYC)."]}}